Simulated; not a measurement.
{"formula": "RbLiTcCl6", "space_group": "P-31c", "property": "magnetic ordering temperature, exchange couplings and magnons", "method": {"name": "r²SCAN+rVV10 fit to collinear orders' energies, with a classical Monte Carlo", "program": "The DFT code and UppASD 6.0.2", "known_error": "On insulators in our tests, it came within a quarter of the measured ordering temperature for 8 of 17, and was mostly too high."}, "notes": ["These values belong to the calculated collinear order, which may well not be the real one, and another order would have others.", "The couplings are from the energies of collinear orders, with the relaxed crystal held. 9 runs were made, in cells of up to 36 atoms. The k-meshes have 12 to 32 points.", "The model leaves out anisotropy, which can hold a collinear order against a small gain.", "The Curie–Weiss temperature is much rougher than an ordering temperature, and can have the wrong sign where couplings compete.", "A coupling's neighbours are the number of such pairs that an atom of its first site has, on average.", "With the same couplings, quantum spins S would have mean-field and Curie–Weiss temperatures (S + 1)/S times as large as these classical ones.", "The remaining notes are on the crystal's structure and ground state.", "Without a U, the gap in r²SCAN+rVV10 of a compound with moments on an open d shell can be several times too narrow.", "r²SCAN+rVV10 can choose the wrong magnetic order, or give one to a crystal that really has none."], "caution": "Some of these results are doubtful; see the notes after them.", "structure": {"cell": {"a": 6.338, "c": 14.512}, "sites": [["Rb", "2b", 0, 0, 0], ["Li", "2c", "1/3", "2/3", 0.25], ["Tc", "2d", "2/3", "1/3", 0.25], ["Cl", "12i", 0.0195, 0.3733, 0.6558]], "relaxed_in": "r²SCAN+rVV10", "starting_structure": "a calculated one from the Alexandria database"}, "values": {"neel_temperature_K": null, "mean_field_temperature_K": null, "curie_weiss_temperature_K": -15, "model_keeps_the_order": false, "magnon_bandwidth_meV": null, "mean_spins_with_what_they_induce_μB": {"Tc": 3.0}, "chief_couplings": [{"pair": "Tc–Tc", "distance_Å": 6.34, "neighbours": 6, "spins": "67% opposed", "J_meV": -0.61}, {"pair": "Tc–Tc", "distance_Å": 8.13, "neighbours": 6, "spins": "33% opposed", "J_meV": -0.05}]}, "ground_state": {"method": "r²SCAN+rVV10", "program": "dft", "energy_above_hull_meV_per_atom": 57, "magnetic_order": "antiferromagnetic"}, "notes_on_the_results": {"notes": ["They are fitted to E = −Σ J e·e over pairs of unit vectors, so a positive J favours parallel spins. There are 2 couplings, out to 8.1 Å, which take in those of longer bonds. The fit misses the energies by 0.04 meV per spin, where those energies span 2.6 meV per spin. So large a misfit could hide weak couplings that matter, so the results are rough.", "All of one atom's couplings add up to: Tc +1.13 meV. In such a sum each counts as positive where it favours this order. In the model, parallel spins lie 2.5 meV per spin above this order, with the structure held.", "Cooled in UppASD, the model ends in a spiral or canted state, 0.35 meV per spin below this order. That gain is 38.4% of the cooled state's energy. In that state the Tc–Tc pairs at 6.34 Å that are parallel in this order have a mean cosine of −0.50, and the Tc–Tc pairs at 6.34 Å that are opposed in this order have a mean cosine of −0.50.", "In a classical Monte Carlo (UppASD) the cooled state orders at 1.8 K, against 7.1 K in mean field. Since that state isn't the collinear order that was calculated, neither of its temperatures is given as a value. In two directions or three the order has next to no stiffness against a slow twist, since its couplings are weak there, or cancel. The Monte Carlo's figure then rests on what little holds the order together, and on the shape of the sample that was simulated, so it isn't given as a value. Whether and where the real crystal orders would also depend on quantum fluctuations and on the anisotropy, which is left out."]}, "run_times": {"this_property": ["r²SCAN+rVV10 single point, 7 runs (36 atoms, spin-polarised): from 17 s to 26 s (both of those: 12 k-points) on 16 vCPUs (Intel Xeon), summing to 2.5 min.", "r²SCAN+rVV10 single point, 2 runs (18 atoms, 32 k-points, spin-polarised): 19 to 26 s each on 4 vCPUs (Intel Xeon).", "UppASD, classical Heisenberg Monte Carlo temperature scan with the model's ground state (4 spins and 24 couplings per cell, supercells of some thousands of spins): 45 s on 16 vCPUs (AMD EPYC).", "Together these used 55 vCPU-minutes."]}}